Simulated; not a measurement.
{"formula": "Ba2Ca2BiSbN", "space_group": "I4mm", "property": "relaxed structure and formation energy", "method": {"name": "r²SCAN+rVV10", "program": "our DFT code"}, "notes": ["A learned potential took the relaxation's first steps, and DFT finished it. No distortion of lower symmetry was looked for, except any that an order of spins or orbitals brings, so the crystal may be unstable against one.", "The values with spin–orbit coupling rest on a further run, with no atom moved. All the others leave it out. In our tests on six compounds, our DFT code and VASP differed by 0.01 eV per atom on average in the coupling's effect on the formation energy.", "The hull is built from a list of measured and predicted phases of these elements, in the same method. Most of those were relaxed by a learned potential and then loosely by DFT, which in a few left the potential's cell as it was.", "Without spin–orbit coupling, which lowers free atoms of Tl, Pb, Bi and Po, the cohesive energy is too high.", "The states at the Fermi level are averaged over about 0.1 eV.", "A label such as Ba1 counts that element's sites, in the structure's order.", "Our list of phases has no other structure of this formula, so none was compared."], "values": {"formation_energy_eV_per_atom": -1.178, "energy_above_hull_meV_per_atom": 64, "cohesive_energy_eV_per_atom": 3.89, "band_gap_eV": 0.0, "states_at_fermi_level_per_eV_per_atom": 0.49, "unenhanced_sommerfeld_coefficient_mJ_per_K2_per_mol_of_atoms": 1.14, "density_g_per_cm3": 5.33, "volume_Å3_per_atom": 31.11, "magnetic_order": "none", "formation_energy_with_spin_orbit_eV_per_atom": -1.19, "band_gap_with_spin_orbit_eV": 0.0, "states_at_fermi_level_with_spin_orbit_per_eV_per_atom": 0.53, "dimensions_of_bonding": 3, "is_polar": true, "nearest_neighbours_Å": {"Ca–N": 2.49, "Ba–N": 2.83, "Ca–Sb": 3.33, "Ca–Bi": 3.38}, "neighbours": {"Ba1": "1 N at 2.83 Å, 4 Sb at 3.57 Å and 1 Bi at 3.71 Å", "Ba2": "1 N at 2.85 Å, 4 Bi at 3.57 Å and 1 Sb at 3.71 Å", "Ca": "2 N at 2.49 Å (179° apart), 2 Sb at 3.33 Å and 2 Bi at 3.38 Å", "Bi": "4 Ca at 3.38 Å and 5 Ba (4 at 3.57 and 1 at 3.71 Å)", "Sb": "4 Ca at 3.33 Å and 5 Ba (4 at 3.57 and 1 at 3.71 Å)", "N": "4 Ca at 2.49 Å and 2 Ba at 2.83 and 2.85 Å [NCa₄Ba₂ octahedron]"}, "shortest_distances_of_other_pairs_Å": {"Ca–Ca": 3.52, "Ba–Ca": 3.75}, "lowest_mixture_of_other_formulas": [{"formula": "Ca3SbN", "space_group": "Pm-3m", "share_of_atoms": 0.476, "formation_energy_eV_per_atom": -1.332, "structure_is_from": "the Materials Project"}, {"formula": "Ba5Bi4", "space_group": "Cmce", "share_of_atoms": 0.279, "formation_energy_eV_per_atom": -1.187, "structure_is_by_analogy": true}, {"formula": "Ba5Sb4", "space_group": "Cmce", "share_of_atoms": 0.107, "formation_energy_eV_per_atom": -1.316, "structure_is_from": "the Materials Project"}, {"formula": "Ba3BiN", "space_group": "P6_3/mmc", "share_of_atoms": 0.095, "formation_energy_eV_per_atom": -1.087, "structure_is_from": "the Materials Project"}, {"formula": "BaN2", "space_group": "C2/c", "share_of_atoms": 0.043, "formation_energy_eV_per_atom": -0.758, "structure_is_from": "the Materials Project"}], "energy_above_that_mixture_meV_per_atom": 64}, "structure": {"cell": {"a": 4.974, "c": 17.603}, "sites": [["Ba", "2a", 0, 0, 0], ["Ba", "2a", 0, 0, 0.3228], ["Ca", "4b", 0, 0.5, 0.1591], ["Bi", "2a", 0, 0, 0.7891], ["Sb", "2a", 0, 0, 0.5337], ["N", "2a", 0, 0, 0.1609]], "relaxed_in": "r²SCAN+rVV10", "before_relaxation": {"source": "a calculated one from the Open Quantum Materials Database", "space_group": "I4mm", "cell": {"a": 4.998, "c": 17.812}, "sites": [["Ba", "2a", 0, 0, 0], ["Ba", "2a", 0, 0, 0.3228], ["Ca", "4b", 0, 0.5, 0.1588], ["Bi", "2a", 0, 0, 0.789], ["Sb", "2a", 0, 0, 0.5337], ["N", "2a", 0, 0, 0.1604]]}}, "notes_on_the_results": {"notes": ["The formation energy is relative to bcc Ba, fcc Ca, rhombohedral Bi, rhombohedral Sb and N₂ molecules.", "No lower state came from starting with parallel or opposed spins."], "on_the_method": {"known_error": "On compounds with a large volume per atom in our tests, it missed measured formation enthalpies by 0.06 eV per atom and volumes by 1.7% on average. Its competing phases and elements may have used any of our builds. Put on one zero, their energies agreed within 0.13 meV per atom in nine of ten, but about one magnetic run in fifty ended in another state."}}, "run_times": {"relaxation_and_ground_state": ["The learned potential PET-MAD, first guess at the structure, which DFT may not use (7 atoms): 12 s on 4 vCPUs (Intel Xeon).", "Our DFT code, r²SCAN+rVV10 single point, 7 runs (7 atoms): from 7 s (147 k-points, light settings) to 21 s (392 k-points) on 4 vCPUs (AMD EPYC), summing to 96 s.", "Our DFT code, r²SCAN+rVV10 single point, 3 runs (14 atoms, spin-polarised, light settings): from 10 s to 20 s (both of those: 72 k-points) on 16 vCPUs (AMD EPYC), summing to 47 s.", "Our DFT code, r²SCAN+rVV10 relaxation (7 atoms, 243 k-points, 5 steps): 8 s on 16 vCPUs (AMD EPYC).", "Our DFT code, r²SCAN+rVV10 single point with band energies (7 atoms, 243 k-points, bands at 127 k-points): 12 s on 16 vCPUs (AMD EPYC).", "Our DFT code, r²SCAN+rVV10 single point with density of states (7 atoms, 147 k-points, 1,176-point k-mesh for the density of states): 12 s on 16 vCPUs (AMD EPYC).", "Our DFT code, r²SCAN+rVV10+SOC single point with density of states (7 atoms, 147 k-points, 1,176-point k-mesh for the density of states): 29 s on 16 vCPUs (AMD EPYC).", "Together these used 36 vCPU-minutes."]}}